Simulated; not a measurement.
{"formula": "La2NiPtO6", "space_group": "C2/m", "property": "relaxed structure and formation energy", "method": {"name": "r²SCAN+U (U = 2.4 eV on Ni)", "program": "dft", "known_error": "On oxides and halides with a U in our tests, it missed measured formation enthalpies by 0.03 eV per atom and volumes by 1% on average. Its competing phases and elements may have used any of our builds. Put on one zero, their energies agreed within 0.13 meV per atom in nine of ten, but about one magnetic run in fifty ended in another state."}, "notes": ["A learned potential took the relaxation's first steps, and DFT finished it. No distortion of lower symmetry was looked for, except any that an order of spins or orbitals brings, so the crystal may be unstable against one.", "The values with spin–orbit coupling rest on a further run, with no atom moved and the spins started along c. All the others leave it out.", "The hull is built from a list of measured and predicted phases of these elements, in the same method. Most of those were relaxed by a learned potential and then loosely by DFT, which in a few left the potential's cell as it was.", "The energies of the metals with a U, and of O₂, F₂ and Cl₂, each have a shift that is fitted to measured formation enthalpies.", "A label such as O1 counts that element's sites, in the structure's order.", "The formation energy is relative to double hcp La, Ni's fitted energy, fcc Pt and O₂'s fitted energy.", "Its gap is called direct or indirect in the zone of the magnetic cell, which is twice as large as the crystal's primitive cell and folds its bands.", "In our tests on oxides of divalent Mn or Ni, the gap in r²SCAN with a U was mostly too narrow, by up to 1.8 eV.", "r²SCAN+U can choose the wrong magnetic order, or give one to a crystal that really has none."], "caution": "Some of these results are doubtful; see the notes after them.", "values": {"formation_energy_eV_per_atom": -2.452, "energy_above_hull_meV_per_atom": 12, "band_gap_eV": 2.2, "gap_is_direct": false, "least_direct_gap_eV": 2.29, "density_g_per_cm3": 8.39, "volume_Å3_per_atom": 12.42, "magnetic_order": "antiferromagnetic", "kind_of_order_is_decided_in_this_method": true, "net_moment_μB_per_formula_unit": 0.0, "formation_energy_with_spin_orbit_eV_per_atom": -2.461, "band_gap_with_spin_orbit_eV": 2.19, "dimensions_of_bonding": 3, "is_polar": false, "nearest_neighbours_Å": {"Pt–O": 2.02, "Ni–O": 2.04, "La–O": 2.37}, "neighbours": {"La": "11 O (5 at 2.37 to 2.48 and 6 at 2.82 to 3.15 Å) [1 more O at 3.30 Å]", "Ni": "6 O (4 at 2.04 and 2 at 2.07 Å) [NiO₆ octahedron, angles 86 to 94°]", "Pt": "6 O (4 at 2.02 and 2 at 2.03 Å) [PtO₆ octahedron, angles 86 to 94°]", "O1": "1 Pt at 2.03 Å, 1 Ni at 2.07 Å (Pt–O–Ni 151°) and 3 La (1 at 2.37 and 2 at 2.82 Å)", "O2": "1 Pt at 2.02 Å, 1 Ni at 2.04 Å (Pt–O–Ni 155°) and 4 La (2 at 2.48 and 2 at 3.15 Å)"}, "shortest_distances_of_other_pairs_Å": {"La–Ni": 3.4, "La–Pt": 3.4, "La–La": 3.88, "Ni–Pt": 3.96}, "lowest_mixture_of_other_formulas": [{"formula": "La5Pt2O12", "space_group": "C2/m", "share_of_atoms": 0.633, "formation_energy_eV_per_atom": -2.815, "structure_is_from": "Alexandria"}, {"formula": "NiO", "space_group": "Fm-3m", "share_of_atoms": 0.2, "formation_energy_eV_per_atom": -1.234, "structure_is_from": "the Materials Project"}, {"formula": "La2Pt2O5", "space_group": "P4_2/m", "share_of_atoms": 0.086, "formation_energy_eV_per_atom": -2.462, "structure_is_by_analogy": true}, {"formula": "La3Pt3O11", "space_group": "Pn-3", "share_of_atoms": 0.081, "formation_energy_eV_per_atom": -2.187, "structure_is_from": "the Materials Project"}], "energy_above_that_mixture_meV_per_atom": -34}, "structure": {"cell": {"a": 9.738, "b": 5.524, "c": 5.674, "beta": 125.54}, "sites": [["La", "4i", 0.2502, 0, 0.7606], ["Ni", "2a", 0, 0, 0], ["Pt", "2d", 0, 0.5, 0.5], ["O", "4i", 0.2525, 0, 0.3444], ["O", "8j", 0.0545, 0.2513, 0.803]], "relaxed_in": "r²SCAN+U (U = 2.4 eV on Ni)", "before_relaxation": {"source": "a calculated one from the Open Quantum Materials Database", "space_group": "C2/m", "cell": {"a": 9.733, "b": 5.506, "c": 5.675, "beta": 125.52}, "sites": [["La", "4i", 0.2504, 0, 0.7615], ["Ni", "2a", 0, 0, 0], ["Pt", "2d", 0, 0.5, 0.5], ["O", "4i", 0.2508, 0, 0.3457], ["O", "8j", 0.0571, 0.2499, 0.8074]]}}, "notes_on_the_results": {"notes": ["In a separate calculation of its elastic constants at 0 K, a strain lowered the structure's energy, so it came out mechanically unstable. These values are for it undistorted.", "Through its 11 O, La shares faces with 4 La, 3 Ni and 3 Pt, edges with 2 La, 1 Ni and 1 Pt, and corners with 10 La. Through its 6 O, Ni shares faces with 6 La, edges with 2 La, and corners with 6 Pt. Through its 6 O, Pt shares faces with 6 La, edges with 2 La, and corners with 6 Ni.", "The crystal lies 12 meV per atom above another structure of this formula, one built by analogy with a form of Pr₂NiPtO₆, in space group P2_1/c. That structure has a formation energy of −2.463 eV per atom and 12.5 Å³ per atom, and is listed with 20 atoms in its primitive cell. On its own mesh of k-points, that structure's gap is 2.1 eV in r²SCAN+U (a full calculation may find another magnetic order, and a gap that differs by about 1 eV).", "Occupations of the d shells' natural orbitals, out of 1 for each spin, with U = 2.4 eV on Ni: Ni, majority 1.00 × 3, 0.98 × 2 and minority 0.99 × 3, 0.15 × 2."]}, "run_times": {"relaxation_and_ground_state": ["The learned potential PET-OMat, first guess at the structure, which DFT may not use (10 atoms): 11 s on 4 vCPUs (AMD EPYC).", "r²SCAN+U single point, 10 runs: from 6 s (10 atoms, 48 k-points, light settings) to 19 s (20 atoms, 24 k-points, spin-polarised, light settings) on 4 vCPUs (AMD EPYC), summing to 2.2 min.", "r²SCAN+U single point, 3 runs (spin-polarised): from 14 s (10 atoms, 300 k-points) to 35 s (20 atoms, 192 k-points) on 16 vCPUs (AMD EPYC), summing to 66 s.", "r²SCAN+U relaxation (10 atoms, 72 k-points, spin-polarised, 5 steps): 12 s on 16 vCPUs (AMD EPYC).", "r²SCAN+U single point with band energies, 3 runs (20 atoms, 192 k-points, spin-polarised): from 21 s (bands at 17 k-points) to 36 s (bands at 90 k-points) on 16 vCPUs (AMD EPYC), summing to 80 s.", "r²SCAN+U single point with band energies (20 atoms, 24 k-points, bands at 12 k-points, spin-polarised): 25 s on 4 vCPUs (AMD EPYC).", "r²SCAN+U+SOC single point with band energies (20 atoms, 24 k-points, bands at 12 k-points): 39 s on 16 vCPUs (AMD EPYC).", "Together these used 64 vCPU-minutes."]}}